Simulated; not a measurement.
{"formula": "MgMoPoO6", "space_group": "P2_12_12", "property": "spin–orbit splittings at the band edges", "method": {"name": "r²SCAN with spin–orbit coupling", "program": "dft", "known_error": "In our tests on 11 semiconductors with no atom heavier than tellurium, r²SCAN's split-off energies were typically 5% under the measured ones (in Carrier and Wei, arXiv:cond-mat/0403409), while its gaps are usually too narrow, and its spin splittings have had only one test against measurement (Sakano et al., arXiv:1205.3005)."}, "notes": ["The bands, and so the gap, were made self-consistent with spin–orbit coupling, with no atom moved.", "Coordinates of k are in the reciprocal axes of the conventional cell.", "The remaining notes are on the crystal's structure and ground state.", "Nearly all the compounds of Po from which the hull is built are copies of like elements' compounds, so a missing competing phase is likelier than usual.", "In a wide-gap oxide of Ti, V, Nb, Ta, Mo or W, the gap in r²SCAN+rVV10 is typically 0 to 15% below the measured edge of absorption, by our tests."], "values": {"r²SCAN_gap_without_the_coupling_eV": 3.23, "r²SCAN_gap_with_the_coupling_eV": 3.13, "valence_top_at": "near k = (0, 0.19, 0.5)", "conduction_bottom_at": "near k = (0.47, 0, 0.5)", "valence_spin_splitting_meV": 2, "conduction_spin_splitting_meV": 23, "conduction_spin_splitting_coefficient_α_eV_Å": 0.3}, "structure": {"cell": {"a": 5.075, "b": 5.342, "c": 8.668}, "sites": [["Mg", "2a", 0, 0, 0.0293], ["Mo", "2b", 0, 0.5, 0.6907], ["Po", "2b", 0, 0.5, 0.2623], ["O", "4c", 0.1459, 0.2865, 0.568], ["O", "4c", 0.2333, 0.6791, 0.1103], ["O", "4c", 0.2358, 0.1664, 0.2082]], "relaxed_in": "r²SCAN+rVV10", "starting_structure": "a guess, made by putting other elements into another crystal's structure, with its cell estimated from like compounds, by learned potentials and a fit to DFT's volumes"}, "ground_state": {"method": "r²SCAN+rVV10", "program": "dft", "energy_above_hull_meV_per_atom": 36, "magnetic_order": "none"}, "notes_on_the_results": {"notes": ["Without the coupling, neither edge is a threefold level that lies clear of the other bands, so no split-off energy is given.", "Spins at the valence edge: the band's two branches lie 1.9 meV apart. The edge is a valley away from the k-points at which time reversal makes them meet, so it has no linear coefficient. Of such points the band comes nearest to the edge at the zone-boundary point k = (0, 0, 0.5), 32 meV lower, near which its branches part by 2αk, with α of 0.06 eV Å along [0 1 0], under 0.05 along [1 0 0], and next to nothing at right angles to both.", "Spins at the conduction edge: the band's two branches lie 23 meV apart. The edge lies 0.039 Å⁻¹ from the zone-boundary point k = (0.5, 0, 0.5), where time reversal makes them meet, and 5.7 meV lower than the band there. Near that point they part by 2αk, with a linear coefficient α of 0.30 eV Å along [1 0 0] and next to nothing across it. The spins keep mostly to one axis, along [1 0 0]. Their component along it makes up 100% of their squared length, with each direction of k weighted by its splitting squared. Rashba's pattern makes up 0% of the spins' squared length, with the same weights."]}, "run_times": {"this_property": ["r²SCAN single point, 2 runs (18 atoms): 7 s (36 k-points) and 16 s (150 k-points) on 4 vCPUs (AMD EPYC).", "r²SCAN single point with band energies (18 atoms, 36 k-points, bands at 72 k-points): 18 s on 16 vCPUs (Intel Xeon).", "r²SCAN single point with band energies, 2 runs (18 atoms, 36 k-points): 12 s (bands at 17 k-points) and 20 s (bands at 37 k-points) on 4 vCPUs (AMD EPYC).", "r²SCAN+SOC single point with band energies (18 atoms, 36 k-points, with a search for the band edges over many further k-points): 3.7 min on 16 vCPUs (AMD EPYC).", "Together these used 68 vCPU-minutes."]}}